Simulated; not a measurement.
{"formula": "TaFe3", "space_group": "R3m", "property": "magnetic ground state among collinear orders", "method": {"name": "r²SCAN", "program": "dft", "known_error": "On metals of V to Ni other than oxides and halides in our tests, it told rightly whether a magnet has a net moment or is an antiferromagnet in 82 of 96, made strong magnets' net moments 14% too large on average, and gave moments to 13 of 22 that have no magnetic order. Its competing phases and elements may have used any of our builds. Put on one zero, their energies agreed within 0.13 meV per atom in nine of ten, but about one magnetic run in fifty ended in another state."}, "notes": ["The moments are spins alone, and a site's is that within a sphere whose radius is about 0.4 of its atom's shortest bond.", "A label such as Ta1 counts that element's sites, in the structure's order.", "The values with spin–orbit coupling rest on a further run, with no atom moved and the spins started along c. All the others leave it out.", "The polarisation is averaged over about 0.1 eV.", "Moments that are too large can reverse the polarisation's sign, as they do in iron.", "r²SCAN puts the magnetic metals Cr, Fe and Co too low in energy beside many of their compounds, so one that has been made can seem unstable, most of all where that element is among its competing phases.", "In our tests r²SCAN made most magnetic metals' net moments too large, a few by over half. A weak moment can be several times too large, and even a large one may not be real."], "caution": "Some of these results are doubtful; see the notes after them.", "values": {"magnetic_order": "ferrimagnetic", "kind_of_order_is_decided_in_this_method": true, "net_moment_μB_per_formula_unit": 6.58, "magnetisation_T": 1.46, "site_moments_μB": {"Ta1": -0.58, "Ta2": -0.34, "Ta3": -0.44, "Fe1": 2.46, "Fe2": 3.15, "Fe3": 2.45, "Fe4": 2.41, "Fe5": 2.5}, "spin_polarisation_at_fermi_level_percent": 5, "with_spin_orbit": {"sizes_of_spin_moments_μB": {"Ta": {"from": 0.34, "to": 0.58}, "Fe": {"from": 2.39, "to": 3.14}}, "net_spin_moment_μB_per_formula_unit": 6.54}, "without_it_on_the_same_k_points": {"sizes_of_spin_moments_μB": {"Ta": {"from": 0.34, "to": 0.58}, "Fe": {"from": 2.39, "to": 3.14}}, "net_spin_moment_μB_per_formula_unit": 6.54}, "list_of_orders": [{"order": "parallel spins on Fe1, Fe2, Fe3, Fe4 and Fe5 with Ta1 opposed", "energy_meV_per_magnetic_atom": 0}, {"order": "spins opposed in none of the Fe1–Fe5 pairs at 2.39 Å, none of the Fe1–Fe4 pairs at 2.40 Å, all of the Fe3–Fe4 pairs at 2.42 Å, none of the Fe3–Fe5 pairs at 2.42 Å and none of the Fe2–Fe4 pairs at 2.81 Å", "energy_meV_per_magnetic_atom": 29}, {"order": "spins opposed in none of the Fe1–Fe5 pairs at 2.39 Å, none of the Fe1–Fe4 pairs at 2.40 Å, none of the Fe3–Fe4 pairs at 2.42 Å, all of the Fe3–Fe5 pairs at 2.42 Å and none of the Fe2–Fe4 pairs at 2.81 Å", "energy_meV_per_magnetic_atom": 40}, {"order": "spins opposed in all of the Fe1–Fe5 pairs at 2.39 Å, none of the Fe1–Fe4 pairs at 2.40 Å, none of the Fe3–Fe4 pairs at 2.42 Å, none of the Fe3–Fe5 pairs at 2.42 Å and all of the Fe2–Fe4 pairs at 2.81 Å", "energy_meV_per_magnetic_atom": 101}]}, "structure": {"cell": {"a": 4.806, "c": 23.603}, "sites": [["Ta", "3a", 0, 0, 0], ["Ta", "3a", 0, 0, 0.1262], ["Ta", "3a", 0, 0, 0.5061], ["Fe", "3a", 0, 0, 0.3149], ["Fe", "3a", 0, 0, 0.6279], ["Fe", "3a", 0, 0, 0.815], ["Fe", "9b", 0.1667, 0.8333, 0.3978], ["Fe", "9b", 0.167, 0.833, 0.899]], "relaxed_in": "r²SCAN", "starting_structure": "a guess, made by putting other elements into another crystal's structure, and relaxing or resizing it with learned potentials"}, "ground_state": {"method": "r²SCAN", "program": "dft", "energy_above_hull_meV_per_atom": 1}, "notes_on_the_results": {"notes": ["By their coarse meshes of k-points, the list's energies can be several meV off.", "This is the lowest state found from 35 collinear starts. The list's distances and energies, per Fe, are from rougher runs with fewer k-points, on the structure relaxed from parallel spins. With the two compared states relaxed and with the full k-points, the best other state whose large spins aren't parallel lies 25 meV per Fe higher. The list leaves out further states, from +80 up."]}}